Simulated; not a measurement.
{"formula": "Ti3TaIr2", "space_group": "P4/mmm", "property": "relaxed structure and formation energy", "method": {"name": "r²SCAN", "program": "dft", "known_error": "On alloys and other crystals with few anions or none in our tests, it missed measured formation enthalpies by 0.05 eV per atom and volumes by 1.5% on average. Its competing phases and elements may have used any of our builds. Put on one zero, their energies agreed within 0.13 meV per atom in nine of ten, but about one magnetic run in fifty ended in another state."}, "notes": ["A learned potential took the relaxation's first steps, and DFT finished it. No distortion of lower symmetry was looked for, except any that an order of spins or orbitals brings, so the crystal may be unstable against one.", "The values with spin–orbit coupling rest on a further run, with no atom moved. All the others leave it out.", "The hull is built from a list of measured and predicted phases of these elements, in the same method. Most of those were relaxed by a learned potential and then loosely by DFT, which in a few left the potential's cell as it was.", "In our tests the cohesive energies of 22 transition metals missed by 0.4 eV per atom on average, and a compound carries its elements' errors in proportion.", "The states at the Fermi level are averaged over about 0.1 eV.", "A label such as Ti1 counts that element's sites, in the structure's order.", "The formation energy is relative to ω-Ti (lower in r²SCAN than its usual form), bcc Ta and fcc Ir.", "Our list of phases has no other structure of this formula, so none was compared."], "values": {"formation_energy_eV_per_atom": -0.663, "energy_above_hull_meV_per_atom": 85, "cohesive_energy_eV_per_atom": 6.71, "band_gap_eV": 0.0, "states_at_fermi_level_per_eV_per_atom": 0.66, "unenhanced_sommerfeld_coefficient_mJ_per_K2_per_mol_of_atoms": 1.56, "density_g_per_cm3": 12.56, "volume_Å3_per_atom": 15.62, "magnetic_order": "none", "formation_energy_with_spin_orbit_eV_per_atom": -0.663, "band_gap_with_spin_orbit_eV": 0.0, "states_at_fermi_level_with_spin_orbit_per_eV_per_atom": 0.64, "dimensions_of_bonding": 3, "is_polar": false, "nearest_neighbours_Å": {"Ti–Ir": 2.67, "Ti–Ta": 2.79}, "neighbours": {"Ti1": "8 Ir at 2.67 Å and 6 Ti (2 at 3.10 and 4 at 3.12 Å)", "Ti2": "4 Ir at 2.72 Å, 4 Ta at 2.79 Å and 6 Ti (1 at 3.10, 4 at 3.12 and 1 at 3.41 Å)", "Ta": "8 Ti at 2.79 Å, 4 Ta at 3.12 Å and 2 Ir at 3.30 Å", "Ir": "8 Ti (4 at 2.67 and 4 at 2.72 Å), 5 Ir (1 at 3.01 and 4 at 3.12 Å) and 1 Ta at 3.30 Å"}, "lowest_mixture_of_other_formulas": [{"formula": "Ti2Ir", "space_group": "I4/mmm", "share_of_atoms": 0.667, "formation_energy_eV_per_atom": -0.781, "structure_is_by_analogy": true}, {"formula": "Ta3Ir", "space_group": "Pm-3n", "share_of_atoms": 0.222, "formation_energy_eV_per_atom": -0.542, "structure_is_by_analogy": true}, {"formula": "TiIr", "space_group": "Cmmm", "share_of_atoms": 0.111, "formation_energy_eV_per_atom": -0.957, "structure_is_from": "OQMD"}], "energy_above_that_mixture_meV_per_atom": 85}, "structure": {"cell": {"a": 3.124, "c": 9.604}, "sites": [["Ti", "1a", 0, 0, 0], ["Ti", "2g", 0, 0, 0.3223], ["Ta", "1d", 0.5, 0.5, 0.5], ["Ir", "2h", 0.5, 0.5, 0.1568]], "relaxed_in": "r²SCAN", "before_relaxation": {"source": "a calculated one from the Alexandria database", "space_group": "P4/mmm", "cell": {"a": 3.15, "c": 9.573}, "sites": [["Ti", "1a", 0, 0, 0], ["Ti", "2g", 0, 0, 0.3224], ["Ta", "1d", 0.5, 0.5, 0.5], ["Ir", "2h", 0.5, 0.5, 0.1576]]}}, "notes_on_the_results": {"notes": ["No lower state came from starting with parallel or opposed spins."]}, "run_times": {"relaxation_and_ground_state": ["The learned potential PET-MAD, first guess at the structure, which DFT may not use (6 atoms): 12 s on 4 vCPUs (AMD EPYC).", "r²SCAN single point, 13 runs: from 8 s (6 atoms, 324 k-points, light settings) to 52 s (12 atoms, 200 k-points, spin-polarised, light settings) on 4 vCPUs (Intel Xeon), summing to 4.2 min.", "r²SCAN relaxation (6 atoms, 392 k-points, 5 steps): 15 s on 4 vCPUs (Intel Xeon).", "r²SCAN relaxation (6 atoms, 968 k-points, 4 steps): 5 s on 16 vCPUs (AMD EPYC).", "r²SCAN single point with band energies (6 atoms, 486 k-points, bands at 234 k-points): 28 s on 4 vCPUs (Intel Xeon).", "r²SCAN single point with density of states (6 atoms, 243 k-points, 1,944-point k-mesh for the density of states): 16 s on 4 vCPUs (Intel Xeon).", "r²SCAN+SOC single point with density of states (6 atoms, 243 k-points, 1,944-point k-mesh for the density of states): 31 s on 16 vCPUs (Intel Xeon).", "Together these used 31 vCPU-minutes."]}}